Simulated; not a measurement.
{"formula": "ScI2", "space_group": "P6_3mc", "property": "orbital make-up of the electronic states", "method": {"name": "r²SCAN+rVV10, with Löwdin's projections of the states", "program": "our DFT code", "known_error": "In our tests on 61 crystals, our DFT code and VASP agreed within 0.05 eV on a centre and 1 point on a share nine times in ten, but another choice of orbitals often changes a share by 10 to 60% of itself, and typically moves a centre by 0.1 eV, or by 0.3 for an early metal's d and 0.7 for a metal's p."}, "notes": ["Our DFT code projects the states on free atoms' orbitals, made orthogonal by Löwdin's method, and our own script averages over energy, so counts and shares are approximate.", "A shell's centre is the mean energy of the middle 80% of its filled states, over all its element's atoms, and its marks are the means around their 10% and 90% points. Its count includes its share of the bonds, so a formally empty shell has one too.", "Energies are from the Fermi level, and states are counted down to −17 eV. A shell may have gaps between its marks, so its centre is a mean and needn't be a level. Weight in a distant band can pull a mark far out, and the centre too.", "Densities of states are of both spins, and are converged to about 5%, except beside narrow peaks and in dips. Those at the Fermi level are averaged over about 0.1 eV, so beside a steep edge they take in its tail.", "The rest of the states lies in shells that aren't named, such as most elements' outer s, or in no orbital, as between the atoms. Most metals' empty p shells aren't projected on, so their neighbours' counts and shares take in part of that weight.", "The d shell of Sc is wide enough to take in part of the neighbours' states, so its weight in the filled states and at the Fermi level can be too high.", "These states are calculated without spin–orbit coupling, which would split I 5p.", "The remaining notes are on the crystal's structure and ground state.", "Without a U, r²SCAN+rVV10 can turn an insulating oxide or halide with moments into a metal.", "r²SCAN+rVV10 can give a metal moments that are too large, or that the real one lacks, and can choose the wrong order."], "values": {"filled_shells": {"Sc 3d": {"electrons_per_atom": 1.9, "centre_eV": -2.82, "lower_mark_eV": null, "upper_mark_eV": -0.1}, "I 5p": {"electrons_per_atom": 5.3, "centre_eV": -4.92, "lower_mark_eV": -6.2, "upper_mark_eV": -3.9}}, "states_at_the_fermi_level_per_eV_per_atom": 0.77, "mean_states_per_eV_per_atom_in_ranges_from_the_fermi_level": {"−1.5 to 0 eV": 0.22, "−0.3 to 0 eV": 0.67, "0 to 0.3 eV": 0.77, "0 to 1.5 eV": 1.0}, "shares_at_the_fermi_level_percent": {"Sc 3d": 87, "I 5p": 7, "the rest": 6}, "states_at_the_fermi_level_per_eV_per_atom_of_its_element": {"Sc 3d": 2.01, "I 5p": 0.077}}, "structure": {"cell": {"a": 4.02, "c": 14.173}, "sites": [["Sc", "2b", "1/3", "2/3", 0], ["I", "2a", 0, 0, 0.1271], ["I", "2b", "1/3", "2/3", 0.373]], "relaxed_in": "r²SCAN+rVV10", "starting_structure": "a calculated one from the Alexandria database"}, "ground_state": {"method": "r²SCAN+rVV10", "program": "our DFT code", "energy_above_hull_meV_per_atom": 25, "magnetic_order": "ferromagnetic"}, "notes_on_the_results": {"notes": ["Part of Sc 3d lies far down, among the s bands, which pull its lower mark down to −8.2 eV, so that isn't given as a value.", "Within 1.5 eV of the Fermi level the density of states, per eV and atom and averaged over about 0.1 eV, is highest (1.80) at the upper end of that range. Unaveraged, it is under 0.002, as in a gap or a very light band, from about −3.02 to −0.82 eV."]}, "run_times": {"this_property": ["Our DFT code, r²SCAN+rVV10 single point with density of states, 2 runs (6 atoms, 1,805-point k-mesh for the density of states, spin-polarised): 39 s (900 k-points) and 66 s (300 k-points) on 16 vCPUs."]}}